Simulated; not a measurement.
{"formula": "Ag2ZnIn2S5", "space_group": "Cm", "property": "a calculation that gave no result", "of": {"calculation": "a switching path"}, "method": {"name": "a switching path, for the crystal as relaxed in r²SCAN", "program": "The DFT code for the ground state"}, "notes": ["The remaining notes are on the crystal's structure and ground state.", "r²SCAN puts Cu's and Ag's filled d levels too high, so such a compound's gap is typically 0.6 to 1.1 eV too narrow, and can close."], "structure": {"cell": {"a": 20.972, "b": 3.984, "c": 5.849, "beta": 106.12}, "sites": [["Ag", "2a", 0, 0, 0], ["Ag", "2a", 0.2118, 0, 0.206], ["Zn", "2a", 0.4117, 0, 0.4127], ["In", "2a", 0.6032, 0, 0.6118], ["In", "2a", 0.8092, 0, 0.8003], ["S", "2a", 0.1066, 0, 0.8678], ["S", "2a", 0.3167, 0, 0.067], ["S", "2a", 0.5033, 0, 0.2746], ["S", "2a", 0.7061, 0, 0.4747], ["S", "2a", 0.903, 0, 0.6209]], "relaxed_in": "r²SCAN", "starting_structure": "a calculated one, made by putting other elements into a structure from the Materials Project or the Crystallography Open Database and relaxing it with the learned potential PET-OMat"}, "ground_state": {"method": "r²SCAN", "program": "dft", "energy_above_hull_meV_per_atom": 21, "magnetic_order": "none"}, "notes_on_the_results": {"notes": ["The polarisation would be the change from a reference, a non-polar structure halfway to the reversed crystal, and each one that DFT was given couldn't be relaxed, or changed too far as it relaxed. The search found only far references, which take a large shear, or a shift of over 1.2 Å for some atom or 0.56 Å as a root mean square. A real crystal may well not switch by so long a route. Of five far references that were found, DFT was given only the one that a learned potential, PET-OMat, chose after relaxing each itself. No value here is the potential's."]}, "run_times": {"this_calculation": ["The learned potential PET-OMat, screening of polarisation-switching paths (10 atoms, 5 paths): 22 s on 4 vCPUs (AMD EPYC).", "r²SCAN relaxation, 3 runs (10 atoms): from 8 s (84 k-points, 2 steps) to 41 s (96 k-points, 23 steps) on 16 vCPUs (AMD EPYC), summing to 68 s.", "Together these used 20 vCPU-minutes."]}}